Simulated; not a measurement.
{"formula": "In2Te3", "space_group": "Imm2", "property": "relaxed structure and ground state", "method": {"name": "r²SCAN", "program": "dft", "spin_orbit_shift_from": {"band gap": "r²SCAN+SOC", "formation energy": "r²SCAN+SOC"}, "in_general": "The crystal is relaxed with density functional theory in a plane-wave PAW code, using r²SCAN, a meta-GGA functional, with spin. DFT starts from a learned potential's guess (PET-MAD or PET-OMat) where that lies near the starting structure, and from the starting structure too where the guess goes far. A few collinear magnetic orders are tried wherever a moment survives, and the relaxation keeps the starting symmetry unless such an order lowers it. All this is at 0 K, for perfectly ordered crystals, without zero-point energy, spin–orbit coupling, a Hubbard U or long-range dispersion forces.", "caveats": ["The real crystal is zinc blende with a third of its In sites empty, at random or in a large superstructure. This is a small ordered model of it, in Imm2."]}, "structure": {"cell": {"a": 4.417, "b": 13.321, "c": 6.348}, "sites": [["In", "4d", 0, 0.1601, 0], ["Te", "2a", 0, 0, 0.2705], ["Te", "4d", 0, 0.3472, 0.2139]], "relaxed_in": "r²SCAN", "starting_structure": "a calculated one from the Materials Project", "before_relaxation": {"space_group": "Imm2", "cell": {"a": 4.474, "b": 13.414, "c": 6.449}, "sites": [["In", "4d", 0, 0.1613, 0], ["Te", "2a", 0, 0, 0.2669], ["Te", "4d", 0, 0.3476, 0.2166]]}}, "values": {"volume_Å3_per_atom": 37.35, "density_g_per_cm3": 5.45, "formation_energy_eV_per_atom": -0.447, "cohesive_energy_eV_per_atom": 2.77, "band_gap_eV": 0.56, "least_direct_gap_eV": 0.63, "formation_energy_with_spin_orbit_eV_per_atom": -0.443, "band_gap_with_spin_orbit_eV": 0.55, "magnetic_order": "none"}, "notes_on_the_results": {"notes": ["Relaxed In₂Te₃: space group Imm2, 5 atoms in the primitive cell, 37.35 Å³ per atom, 5.45 g/cm³", "Neighbours: In has 4 Te (1 at 2.74, 1 at 2.84 and 2 at 2.86 Å) [InTe₄ tetrahedron, angles 101 to 113°]. Te1 has 2 In at 2.74 Å (102° apart). Te2 has 3 In (1 at 2.84 and 2 at 2.86 Å).", "Formation energy: −0.447 eV per atom, from tetragonal In (space group I4/mmm) and trigonal Te (space group P3_121).", "Magnetism: no moments survive from a start with parallel spins.", "Band gap (r²SCAN): 0.56 eV, indirect, from the zone-boundary point k = (0, 1, 0) to Γ. The least direct gap is 0.63 eV, at Γ. Here k is in the reciprocal axes of the conventional cell.", "Band gap in r²SCAN, with spin–orbit coupling: 0.55 eV, against 0.56 eV without it. With it the gap is direct, or nearly so.", "In r²SCAN the coupling raises the formation energy by 0.004 eV per atom, to −0.443."]}, "run_times": {"this_calculation": ["The learned potential PET-MAD, first guess at the structure, which DFT may not use (5 atoms): 16 s on 4 vCPUs (AMD EPYC).", "r²SCAN single point, 2 runs (5 atoms): 5 s (64 k-points) and 19 s (48 k-points, spin-polarised) on 4 vCPUs.", "r²SCAN relaxation, 2 runs (5 atoms): 25 s (192 k-points, 2 steps) and 60 s (120 k-points, 7 steps) on 4 vCPUs (Intel Xeon).", "r²SCAN single point with band energies, 2 runs (5 atoms, 135 k-points): 7 s (bands at 8 k-points) and 22 s (bands at 110 k-points) on 4 vCPUs (AMD EPYC).", "r²SCAN+SOC single point with band energies (5 atoms, 64 k-points, bands at 9 k-points): 28 s on 4 vCPUs (AMD EPYC).", "Together these used 12 vCPU-minutes."]}}